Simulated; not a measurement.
{"formula": "Sb4SiTe7", "space_group": "P-3m1", "property": "refractive index and optical absorption", "method": {"name": "r²SCAN+rVV10 by independent particles, moved to HSE06's gap, without excitons, local fields, phonons or spin–orbit coupling", "program": "dft", "known_error": "In our test on PbTe, whose gap spin–orbit coupling nearly closes, this method falsely made it a solar cell of 28% efficiency."}, "notes": ["Local fields would lower the index and the absorption most for light polarised perpendicular to its layers. In our tests on four layered semiconductors, that index less the one within the layers was 0.2 to 0.6 too high, so a large birefringence may be half the real one, and a small one many times too small or of the wrong sign. If p, d or f levels of Sb and Te form a band edge, spin–orbit coupling mixes them, which can shrink the spread between polarisations.", "The remaining notes are on the crystal's structure and ground state.", "Without spin–orbit coupling, a narrow gap in r²SCAN+rVV10 of a compound of Sb, Te, Hg or Tl can be too wide as well as too narrow.", "With spin–orbit coupling a gap in r²SCAN+rVV10 is usually too narrow, so it needn't be nearer the real one than the gap without."], "caution": "Some of these results are doubtful; see the notes after them.", "values": {"refractive_index_at_long_wavelengths": 6.61, "electronic_permittivity": 43.7, "refractive_index_at_589_nm": 4.26, "refractive_index_at_589_nm_by_polarisation": {"across c": 3.94, "along c": 4.87}, "birefringence_at_long_wavelengths": 0.628, "birefringence_at_589_nm": 0.923, "abbe_number": null, "onset_of_direct_absorption_at_1_per_μm_eV": 0.53, "onset_above_band_gap_eV": 0.07, "onset_of_direct_absorption_at_10_per_μm_eV": 0.96, "direct_absorption_at_589_nm_per_μm": 110, "efficiency_of_an_ideal_solar_cell_0.5_μm_thick_by_direct_absorption_percent": 12.2}, "structure": {"cell": {"a": 4.247, "c": 24.018}, "sites": [["Sb", "2d", "1/3", "2/3", 0.1505], ["Sb", "2d", "1/3", "2/3", 0.417], ["Si", "1a", 0, 0, 0], ["Te", "1b", 0, 0, 0.5], ["Te", "2c", 0, 0, 0.222], ["Te", "2d", "1/3", "2/3", 0.6544], ["Te", "2d", "1/3", "2/3", 0.9339]], "relaxed_in": "r²SCAN+rVV10", "starting_structure": "a calculated one from the Alexandria database"}, "ground_state": {"method": "r²SCAN+rVV10", "program": "dft", "energy_above_hull_meV_per_atom": 62, "magnetic_order": "none"}, "notes_on_the_results": {"notes": ["Spin–orbit coupling takes much of HSE06's gap, so this spectrum, which lacks it, may be far from the real one.", "Every transition is moved up by 0.23 eV, which makes the least direct gap 0.47 eV, as in HSE06. That is also its band gap, to within 0.02 eV.", "The transition across r²SCAN+rVV10's least direct gap, at A, is allowed: its Kane energy 2|p|²/m is 5.34 eV, as a mean over polarisations (8.0 across c and 0.00 along c). That is summed over the 2 transitions within about 0.03 eV of the lowest.", "Some polarisation reaches 1 per μm at 0.50 eV, and at 0.66 eV all of them do, a spread of 0.16 eV. By axis, it is first reached at 0.50 eV across c and 0.66 eV along c.", "Up to 7 eV, the mean ε₂, smoothed, has a peak of 70 at 1.6 eV.", "Light of 589 nm lies above the direct gap, so the index there is the real part of a complex one, which we haven't tested and which can change fast with the wavelength. The mean index doesn't rise from 656 nm to 486, where it is 5.58 and 3.65, so it has no Abbe number.", "Sunlight (AM1.5G) offers 66.8 mA/cm² above the band gap of 0.46 eV, of which a film 500 nm thick on a mirror, with no reflection at its front, absorbs 65.1. With only the radiative loss of a perfect absorber with that gap, a film's efficiency would be 12.2%.", "Spin–orbit coupling, which is left out, narrows the least direct gap by 0.39 eV, and may move the onsets by as much. A solar cell's efficiency could be far from this one.", "Spin–orbit coupling may invert these bands, which would make this spectrum's edge false.", "The onsets share the error of HSE06's gap. In our tests on 27 semiconductors to which it gave under 1 eV, HSE06 missed the measured gap by 0.2 eV on average."]}, "run_times": {"this_property": ["HSE06 single point with band energies, 4 runs (12 atoms, 98 k-points): from 48 s to 2.4 min (both of those: bands at 5 k-points) on 16 vCPUs (AMD EPYC), summing to 5.8 min.", "r²SCAN+rVV10 single point with independent-particle optics, 2 runs (12 atoms, 144 k-points): 29 s (1 k-point for the optics, 17 empty bands) and 8.4 min (66 empty bands) on 4 vCPUs (AMD EPYC).", "Together these used 2.2 vCPU-hours."]}}